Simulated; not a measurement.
{"formula": "SrMn2P4", "space_group": "I4/mmm", "property": "orbital make-up of the electronic states", "method": {"name": "r²SCAN, with Löwdin's projections of the states", "program": "our DFT code", "known_error": "In our tests on 61 crystals, our DFT code and VASP agreed within 0.05 eV on a centre and 1 point on a share nine times in ten, but another choice of orbitals often changes a share by 10 to 60% of itself, and typically moves a centre by 0.1 eV, or by 0.3 for an early metal's d and 0.7 for a metal's p."}, "notes": ["Our DFT code projects the states on free atoms' orbitals, made orthogonal by Löwdin's method, and our own script averages over energy, so counts and shares are approximate.", "A shell's centre is the mean energy of the middle 80% of its filled states, over all its element's atoms, and its marks are the means around their 10% and 90% points. Its count includes its share of the bonds, so a formally empty shell has one too.", "Energies are from the Fermi level, and states are counted down to −12 eV, or −17 for P 3p. A shell may have gaps between its marks, so its centre is a mean and needn't be a level. Weight in a distant band can pull a mark far out, and the centre too.", "Densities of states are of both spins, and are converged to about 5%, except beside narrow peaks and in dips. Those at the Fermi level are averaged over about 0.1 eV, so beside a steep edge they take in its tail.", "The rest of the states lies in shells that aren't named, such as most elements' outer s, or in no orbital, as between the atoms. Most metals' empty p shells aren't projected on, so their neighbours' counts and shares take in part of that weight.", "The empty d shell of Sr is projected on for the shares, and not for the counts.", "The d shell of Sr is wide enough to take in part of the neighbours' states, so its weight at the Fermi level can be too high.", "The remaining notes are on the crystal's structure and ground state.", "r²SCAN can give a metal moments that are too large, or that the real one lacks, and can choose the wrong order."], "caution": "The crystal's structure or ground state is in some doubt; see the notes after the results.", "structure": {"cell": {"a": 6.795, "c": 5.455}, "sites": [["Sr", "2a", 0, 0, 0], ["Mn", "4d", 0, 0.5, 0.25], ["P", "8j", 0.2614, 0.5, 0]], "relaxed_in": "r²SCAN", "starting_structure": "a calculated one from the Alexandria database"}, "values": {"filled_shells": {"Mn 3d": {"electrons_per_atom": 5.9, "centre_eV": -2.45, "lower_mark_eV": -4.9, "upper_mark_eV": -0.7}, "P 3p": {"electrons_per_atom": 3.8, "centre_eV": -4.42, "lower_mark_eV": -8.3, "upper_mark_eV": -1.5}}, "states_at_the_fermi_level_per_eV_per_atom": 0.33, "mean_states_per_eV_per_atom_in_ranges_from_the_fermi_level": {"−1.5 to 0 eV": 0.49, "−0.3 to 0 eV": 0.23, "0 to 0.3 eV": 0.41, "0 to 1.5 eV": 0.53}, "shares_at_the_fermi_level_percent": {"Mn 3d": 58, "P 3p": 23, "Sr 4d": 6, "the rest": 13}, "states_at_the_fermi_level_per_eV_per_atom_of_its_element": {"Sr 4d": 0.14, "Mn 3d": 0.66, "P 3p": 0.13}}, "ground_state": {"method": "r²SCAN", "program": "our DFT code", "energy_above_hull_meV_per_atom": 154, "magnetic_order": "antiferromagnetic"}, "notes_on_the_results": {"notes": ["Within 1.5 eV of the Fermi level the density of states, per eV and atom and averaged over about 0.1 eV, is highest (0.84) at the lower end of that range. Within 1.5 eV of the Fermi level it is lowest (0.21) at −0.15 eV.", "The remaining notes are on the crystal's structure and ground state.", "In its magnetic order, a distortion shifts atoms by up to 0.01 Å, which is averaged out in the structure that is given."]}, "run_times": {"this_property": ["Our DFT code, r²SCAN single point with density of states, 2 runs (28 atoms, 144 k-points, 600-point k-mesh for the density of states, spin-polarised): 70 to 71 s each on 16 vCPUs (AMD EPYC).", "Of these, the runs added for the analysis of the shells (methods run: r²SCAN) used 19 vCPU-minutes.", "Of these, the runs added for the analysis of the Fermi level (methods run: r²SCAN) used 19 vCPU-minutes.", "A calculation may also rest on runs that weren't added for it."]}}